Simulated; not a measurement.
{"property": "core-level binding energies and their shifts (XPS)", "surface": "amorphous Al₂O₃ with 7.2 OH per nm²", "species": "Hf(OtBu)4 (tetrakis(tert-butoxo)hafnium), adsorbed whole. Its Hf is bonded to 2 O of the surface; 1 of its O is bonded to 1 Al of the surface. Within the slab 1 Al–O bond opened.", "structure_from": "r²SCAN+rVV10 in our DFT code relaxed it, after a search with a learned potential. It's the lowest structure found in which the adsorbate stays whole, and its reactions, which may lead lower, weren't searched for. In that functional it lies at -2.14 eV from the clean slab and the free adsorbate.", "series": ["Core levels after adsorption of compounds of Hf on amorphous Al₂O₃ with 7.2 OH per nm², changing the ligands"], "slab": "The slab was cut from a glass that the learned potential PET-MAD-S 1.6 quenched from the melt, and that r²SCAN+rVV10 relaxed to zero stress. Its lower part is held, and carries three split water molecules. That potential placed the water, and annealed the slab, and r²SCAN+rVV10 then chose among several forms. The cell holds 2 copies of that patch, and the counts and areas in its description are for one. Here its cell has 72 Al, 126 O, 64 H, Hf and 16 C in all, on 2.22 nm², which makes 0.45 of the added species per nm². This is one patch of 1.1 nm² of one glass, whose sites differ from each other and from other patches'. The clean face is metastable, as a rearranged form of a slab of 111 atoms lies about 1.0 eV lower in r²SCAN+rVV10.", "definition": "A binding energy is the energy that takes one electron out of that atom's core shell, with the other electrons relaxed and the nuclei held, as in the main line of an X-ray photoelectron spectrum (XPS). It counts from the clean face's vacuum level, with the substrate's own lines held where they are on the clean face, as spectra are aligned in practice. A measured spectrum counts from the sample's Fermi level, and so lies several eV lower, so it's the distances between the lines here, the substrate's included, that compare with one. A shift is this line less the other, so that a positive one is a higher binding energy. Its initial-state part is the change in the depth of the shell's Kohn–Sham level without a hole, and its final-state part is the rest, which is negative where the hole is better screened. Satellites, multiplets and vibrations are left out.", "method": "Plane-wave PAW DFT in VASP 6.6.1, in r²SCAN, HSE06 and PBEsol, all on that one structure, with a cutoff of 450 eV, real-space projectors, Gaussian smearing of 0.05 eV, the Γ point, and the Coulomb kernel cut off across the vacuum. The PAW files are Al_GW, O, H, Hf_sv_GW and C. Each energy is the difference of two self-consistent total energies, with and without the hole (ΔSCF). The hole is spherical and has no spin, and the rest of the core is frozen. The runs have no spin. The electron leaves the slab. Our own classical correction turns the thin slab, with a hole in every cell, into a thick solid with one hole. It treats the hole as a charge in a layered dielectric (after Komsa and Pasquarello, Phys. Rev. Lett. 110, 095505, 2013), whose permittivity is the slab's own answer to a field in r²SCAN. With a hole the bands' fillings are held, with few or no empty bands, so VASP's warnings of too few bands and of their order are expected. The energy is minimised until a step gains under 3 meV, or for at most 16 steps (twice, if those still gain over 30), in PBEsol from the ground state's orbitals, and then in each other functional from the last one's. That aims at the state which grows out of the ground state, though where the hole pulls an empty level down, electrons can drift into it. Charges are Bader's, from critic2, and count the hole's own. They're only a rough guide to a shift, since a hole makes its atom's basin swell, and the border between two atoms of one element moves easily. So a species' gain of Bader electrons overstates what the hole draws from the slab, most of all where its atom is bonded to the surface. A bond here is a distance within about 0.4 Å of the sum of two covalent radii.", "scale": "The calculation gives only differences, so each functional is made to match one measured line of each element, which no shift depends on: Hf 4f7/2 at 14.2 eV from the Fermi level in hafnium (as given by the X-Ray Data Booklet), with HSE06 made to match r²SCAN on HfCl4 gas instead; O 1s at 539.9 eV in H2O gas (as given by Ozaki et al., 2016); C 1s at 290.84 eV in CH4 gas (as given by Wang and Chong, 2025); Al 2p3/2 at 72.7 eV from the Fermi level in aluminium (as given by Preobrajenski et al., 2021), with HSE06 made to match r²SCAN on AlCl3 gas instead. ", "known_errors": "Our lab check was on OH, water and small molecules on oxides, half of them on TiO₂. r²SCAN missed 14 measured shifts between two lines of one element in one sample by 0.30 eV on average, or 11% of their mean size (HSE06 by 0.31 eV and PBEsol by 0.29 eV), and by 1.1 at most, and had the right sign in 14 of the 14 of 0.2 eV or more. It missed 4 distances between lines of unlike elements by 0.34 eV on average, or 0.16% (HSE06 by 0.26 eV and PBEsol by 0.53 eV), and by 0.5 at most. That met our own marks. It had no case like this one, with such a species on this sort of substrate, so these values' errors may be larger. A transition metal's own line in a compound is less sure: r²SCAN missed 6 measured shifts of Ti, Cr, Fe and Co between gases by 0.45 eV on average, or 18% (HSE06 by 0.30 eV). The scale of Hf and Al is set in a metallic crystal, and carries over to other materials less well. On such scales r²SCAN's binding energies of gases were off from measurements by -0.1 to +0.1 eV for Sn, -1.2 to -0.3 eV for Ti, -1.1 to -0.3 eV for Cr, +0.3 to +0.4 eV for Fe and +0.2 to +0.9 eV for Co (at most 0.3%), and no other element was tested. A distance between such a line and another element's has that error too, and shifts between like compounds should be surer. On the molecules by which we chose the PAW files, r²SCAN's shifts differed on average from those of all-electron PySCF, whose whole core relaxes, by 0.04 eV for Hf (2%; 3 molecules; 0.25 eV in the final-state part alone), 0.03 eV for O (2%; 8 molecules; 0.05 eV in the final-state part alone), 0.05 eV for C (1%; 10 molecules; 0.03 eV in the final-state part alone) and 0.15 eV for Al (6%; 6 molecules; 0.09 eV in the final-state part alone). In tests on a few insulators and semiconductors, a line moved by 0.03 eV on average and 0.16 at most with the holes twice as far apart, at the same coverage (21 holes, in PBEsol); by 0.03 eV on average and 0.10 at most with a thicker slab (9 holes, in PBEsol); by 0.01 eV on average and 0.08 at most with a finer k-mesh (15 holes, in PBEsol); by 0.03 eV on average and 0.13 at most with a cutoff of 600 eV and exact projectors (9 holes, in r²SCAN). Between our thin slabs of one compound, the distance of the substrate's own lines from each other varies by up to about 0.4 eV (0.7 in SrTiO₃). No shift of a surface species from a free molecule was checked against measurements, and such a one also has the error of the face's vacuum level. The lines are for this coverage, and include the field of the species in the other cells. In three PBEsol tests outside metals, a quarter of the coverage moved a line by 0.14 to 0.37 eV, or 14 to 27% of the species' change to the vacuum level. A line also depends on its structure: bonds 0.02 Å shorter moved one molecule's Hf 4f by 0.22 eV.", "doubts_on_the_structure": ["It counts as whole, but has 1 Hf–O bond stretched by over 18%, and so has gone part of the way to a reaction."], "substrate": {"about": "Its own lines are of a hole on one atom near the clean slab's middle, which is only 5 Å under its outermost atoms, moved by their initial-state shifts to the mean of that element's atoms there.", "binding_energy_eV": {"Al 2p3/2": {"r²SCAN": 79.2, "HSE06": 79.16, "PBEsol": 78.93}, "O 1s": {"r²SCAN": 536.03, "HSE06": 535.99, "PBEsol": 536.04}}, "standard_deviation_of_those_atoms'_levels_in_r²SCAN_eV": {"Al": 0.38, "O": 0.44}, "electronic_permittivity_in_the_slab's_middle_in_r²SCAN": 2.8, "change_of_the_vacuum_level_from_the_clean_face's_in_r²SCAN_eV": -0.41}, "lines": [{"line": "Hf 4f7/2", "atom": "Hf1", "which_is": "Hf in Hf(OtBu)4, bonded to 4 O, and to 2 O of the surface", "atoms_like_it_with_itself": 1, "bond_lengths_ang": {"O": [1.94, 1.94, 1.97, 2.33], "surface O": [2.33, 2.6]}, "height_over_the_clean_face's_outermost_heavy_atom_ang": 0.8, "binding_energy_eV": {"r²SCAN": 21.54, "HSE06": 21.6, "PBEsol": 21.15}, "shifts": [{"from": "free Hf(OtBu)4's Hf bonded to 4 O", "eV": {"r²SCAN": 0.47, "HSE06": 0.51, "PBEsol": 0.37}, "initial-state_part_in_r²SCAN_eV": 1.19, "final-state_part_in_r²SCAN_eV": -0.72}], "in_r²SCAN": {"bader_charge_without_and_with_the_hole_e": [2.63, 2.76], "species'_gain_of_bader_electrons_with_the_hole": 0.18, "correction_for_the_hole's_images_already_included_eV": 1.94}}, {"line": "O 1s", "atom": "O2", "which_is": "O in Hf(OtBu)4, bonded to C and Hf, and to Al of the surface", "atoms_like_it_with_itself": 1, "bond_lengths_ang": {"C": [1.45], "Hf": [2.33], "surface Al": [1.83]}, "height_over_the_clean_face's_outermost_heavy_atom_ang": 0.1, "binding_energy_eV": {"r²SCAN": 536.32, "HSE06": 536.32, "PBEsol": 536.39}, "shifts": [{"from": "the substrate's own line", "eV": {"r²SCAN": 0.29, "HSE06": 0.33, "PBEsol": 0.35}, "initial-state_part_in_r²SCAN_eV": 0.33, "final-state_part_in_r²SCAN_eV": -0.04}, {"from": "free Hf(OtBu)4's O bonded to C and Hf", "eV": {"r²SCAN": 0.1, "HSE06": 0.12, "PBEsol": 0.04}, "initial-state_part_in_r²SCAN_eV": 0.59, "final-state_part_in_r²SCAN_eV": -0.49}], "in_r²SCAN": {"bader_charge_without_and_with_the_hole_e": [-1.36, -0.79], "species'_gain_of_bader_electrons_with_the_hole": 0.13, "correction_for_the_hole's_images_already_included_eV": 1.87}}, {"line": "C 1s", "atom": "C3", "which_is": "C in Hf(OtBu)4, bonded to O and 3 C", "atoms_like_it_with_itself": 4, "bond_lengths_ang": {"O": [1.41], "C": [1.53, 1.53, 1.53]}, "height_over_the_clean_face's_outermost_heavy_atom_ang": 2.6, "binding_energy_eV": {"r²SCAN": 291.37, "HSE06": 291.44, "PBEsol": 291.44}, "shifts": [{"from": "free Hf(OtBu)4's C bonded to O and 3 C", "eV": {"r²SCAN": -0.39, "HSE06": -0.41, "PBEsol": -0.41}, "initial-state_part_in_r²SCAN_eV": 0.24, "final-state_part_in_r²SCAN_eV": -0.63}], "in_r²SCAN": {"bader_charge_without_and_with_the_hole_e": [0.61, -0.48], "species'_gain_of_bader_electrons_with_the_hole": 0.09, "range_of_the_like_atoms'_initial-state_shifts_from_this_one_eV": [-0.11, 0.45], "correction_for_the_hole's_images_already_included_eV": 2.01}}, {"line": "O 1s", "atom": "O4", "which_is": "O in Hf(OtBu)4, bonded to C and Hf", "atoms_like_it_with_itself": 2, "bond_lengths_ang": {"C": [1.43], "Hf": [1.97]}, "height_over_the_clean_face's_outermost_heavy_atom_ang": 0.6, "binding_energy_eV": {"r²SCAN": 535.43, "HSE06": 535.4, "PBEsol": 535.54}, "shifts": [{"from": "the substrate's own line", "eV": {"r²SCAN": -0.6, "HSE06": -0.59, "PBEsol": -0.51}, "initial-state_part_in_r²SCAN_eV": -0.31, "final-state_part_in_r²SCAN_eV": -0.29}, {"from": "free Hf(OtBu)4's O bonded to C and Hf", "eV": {"r²SCAN": -0.8, "HSE06": -0.81, "PBEsol": -0.83}, "initial-state_part_in_r²SCAN_eV": -0.07, "final-state_part_in_r²SCAN_eV": -0.73}], "in_r²SCAN": {"bader_charge_without_and_with_the_hole_e": [-1.21, -0.71], "species'_gain_of_bader_electrons_with_the_hole": 0.09, "range_of_the_like_atoms'_initial-state_shifts_from_this_one_eV": [0.0, 0.06], "correction_for_the_hole's_images_already_included_eV": 1.92}}, {"line": "O 1s", "atom": "O5", "which_is": "O in Hf(OtBu)4, bonded to C and Hf", "atoms_like_it_with_itself": 1, "bond_lengths_ang": {"C": [1.42], "Hf": [1.94]}, "height_over_the_clean_face's_outermost_heavy_atom_ang": 2.4, "binding_energy_eV": {"r²SCAN": 535.98, "HSE06": 535.94, "PBEsol": 536.1}, "shifts": [{"from": "the substrate's own line", "eV": {"r²SCAN": -0.05, "HSE06": -0.05, "PBEsol": 0.06}, "initial-state_part_in_r²SCAN_eV": 0.17, "final-state_part_in_r²SCAN_eV": -0.22}, {"from": "free Hf(OtBu)4's O bonded to C and Hf", "eV": {"r²SCAN": -0.21, "HSE06": -0.23, "PBEsol": -0.21}, "initial-state_part_in_r²SCAN_eV": 0.47, "final-state_part_in_r²SCAN_eV": -0.68}], "in_r²SCAN": {"bader_charge_without_and_with_the_hole_e": [-1.22, -0.72], "species'_gain_of_bader_electrons_with_the_hole": 0.1, "correction_for_the_hole's_images_already_included_eV": 2.0}}, {"line": "C 1s", "atom": "C6", "which_is": "C in Hf(OtBu)4, bonded to 3 H and C", "atoms_like_it_with_itself": 12, "bond_lengths_ang": {"H": [1.09, 1.09, 1.09], "C": [1.53]}, "height_over_the_clean_face's_outermost_heavy_atom_ang": 1.2, "binding_energy_eV": {"r²SCAN": 289.51, "HSE06": 289.54, "PBEsol": 289.51}, "shifts": [{"from": "free Hf(OtBu)4's C bonded to 3 H and C", "eV": {"r²SCAN": -0.52, "HSE06": -0.51, "PBEsol": -0.56}, "initial-state_part_in_r²SCAN_eV": 0.28, "final-state_part_in_r²SCAN_eV": -0.8}], "in_r²SCAN": {"bader_charge_without_and_with_the_hole_e": [0.02, -1.1], "species'_gain_of_bader_electrons_with_the_hole": 0.06, "range_of_the_like_atoms'_initial-state_shifts_from_this_one_eV": [-0.33, 0.56], "correction_for_the_hole's_images_already_included_eV": 1.93}}, {"line": "O 1s", "atom": "O7", "which_is": "surface O bonded to H and 2 Al, and to Hf of the species", "atoms_like_it_with_itself": 1, "bond_lengths_ang": {"H": [0.99], "Al": [1.89, 1.93], "species Hf": [2.6]}, "hydrogen_bonds": ["donated to O, 1.89 Å from the H"], "height_over_the_clean_face's_outermost_heavy_atom_ang": -1.3, "binding_energy_eV": {"r²SCAN": 537.24, "HSE06": 537.22, "PBEsol": 537.2}, "shifts": [{"from": "the substrate's own line", "eV": {"r²SCAN": 1.21, "HSE06": 1.23, "PBEsol": 1.16}, "initial-state_part_in_r²SCAN_eV": 0.89, "final-state_part_in_r²SCAN_eV": 0.32}], "in_r²SCAN": {"bader_charge_without_and_with_the_hole_e": [-1.5, -0.93], "correction_for_the_hole's_images_already_included_eV": 1.79}}, {"line": "Al 2p3/2", "atom": "Al8", "which_is": "surface Al bonded to 4 O, and to O of the species", "atoms_like_it_with_itself": 1, "bond_lengths_ang": {"O": [1.82, 1.87, 1.93, 1.95], "species O": [1.83]}, "height_over_the_clean_face's_outermost_heavy_atom_ang": -1.7, "binding_energy_eV": {"r²SCAN": 79.6, "HSE06": 79.59, "PBEsol": 79.32}, "shifts": [{"from": "the substrate's own line", "eV": {"r²SCAN": 0.41, "HSE06": 0.43, "PBEsol": 0.39}, "initial-state_part_in_r²SCAN_eV": 0.38, "final-state_part_in_r²SCAN_eV": 0.03}], "in_r²SCAN": {"bader_charge_without_and_with_the_hole_e": [2.52, 2.96], "correction_for_the_hole's_images_already_included_eV": 1.76}}, {"line": "O 1s", "atom": "O9", "which_is": "surface O bonded to H and Al, and to Hf of the species", "atoms_like_it_with_itself": 1, "bond_lengths_ang": {"H": [0.96], "Al": [1.75], "species Hf": [2.33]}, "height_over_the_clean_face's_outermost_heavy_atom_ang": 0.0, "binding_energy_eV": {"r²SCAN": 537.14, "HSE06": 537.13, "PBEsol": 537.08}, "shifts": [{"from": "the substrate's own line", "eV": {"r²SCAN": 1.11, "HSE06": 1.14, "PBEsol": 1.04}, "initial-state_part_in_r²SCAN_eV": 0.54, "final-state_part_in_r²SCAN_eV": 0.57}], "in_r²SCAN": {"bader_charge_without_and_with_the_hole_e": [-1.43, -0.88], "correction_for_the_hole's_images_already_included_eV": 1.86}}], "agreement_of_the_functionals": {"shifts_whose_sign_they_agree_on": 10, "shifts_whose_sign_they_disagree_on": 0, "other_shifts_within_0.1_eV_of_zero_in_one_or_more": 2, "their_mean_span": "0.07 eV, or 13% of the shifts' mean size"}, "clean_face's_top_atoms'_binding_energies_in_r²SCAN_eV": ["O bonded to H and 2 Al, 1.3 Å deep: 537.32", "O bonded to H and 2 Al, 2.4 Å deep: 537.54", "Al bonded to 5 O, 1.4 Å deep: 79.40", "Al bonded to 5 O, 3.2 Å deep: 79.84", "O bonded to H and Al, 0.0 Å deep: 536.31", "O bonded to H and Al, 0.5 Å deep: 537.19", "O bonded to H and 3 Al, 2.9 Å deep: 537.35", "Al bonded to 6 O, 2.8 Å deep: 79.67", "O bonded to 3 Al, 2.8 Å deep: 535.97", "O bonded to 3 Al, 2.8 Å deep: 536.76", "Al bonded to 4 O, 3.0 Å deep: 79.31", "O bonded to 2 Al, 2.5 Å deep: 535.84"], "structure": {"about": "In Å, with z along the outward normal. The atoms with lines are numbered, and the rest of the species and the slab's nearest atoms follow.", "cell_ang": [[14.947, 0.0, 0.0], [-0.473, 14.837, 0.0], [0.0, 0.0, 27.0]], "atoms": ["Hf1 0.00 0.00 0.00", "O2 1.67 1.47 -0.68", "C3 1.85 -2.00 1.82", "O4 -1.34 -1.43 -0.15", "O5 -0.57 0.91 1.62", "C6 -3.62 -0.83 0.38", "O7 1.48 -0.66 -2.04", "Al8 1.74 1.20 -2.48", "O9 -1.73 1.33 -0.81", "C 1.55 -3.42 1.32", "C 3.35 -1.79 2.00", "C 1.16 -1.77 3.16", "O 1.35 -1.08 0.87", "H 1.88 -4.17 2.04", "H 0.47 -3.52 1.17", "H 2.04 -3.62 0.37", "H 3.54 -0.88 2.57", "H 3.85 -1.68 1.04", "H 3.80 -2.62 2.54", "H 1.28 -0.72 3.46", "H 1.59 -2.40 3.94", "H 0.09 -1.99 3.09", "C 1.46 3.67 0.28", "C 2.36 2.44 0.16", "C 2.65 1.78 1.50", "C 3.69 2.84 -0.45", "H 0.47 3.38 0.61", "H 1.87 4.39 0.99", "H 1.41 4.16 -0.70", "H 3.06 2.52 2.20", "H 1.76 1.34 1.94", "H 3.38 0.99 1.36", "H 3.56 3.51 -1.30", "H 4.28 3.38 0.30", "H 4.26 1.96 -0.76", "C -3.07 -3.11 -0.42", "C -2.55 -1.93 0.40", "C -2.29 -2.40 1.83", "H -3.93 -3.56 0.09", "H -3.40 -2.77 -1.40", "H -2.31 -3.88 -0.54", "H -3.76 -0.47 -0.64", "H -3.32 0.00 1.03", "H -4.57 -1.22 0.76", "H -3.23 -2.70 2.31", "H -1.62 -3.26 1.82", "H -1.84 -1.60 2.41", "C -0.07 2.40 3.45", "C -1.16 1.67 2.66", "C -2.13 2.70 2.07", "C -1.91 0.75 3.61", "H -0.52 2.95 4.28", "H 0.64 1.69 3.86", "H 0.47 3.11 2.82", "H -2.50 3.37 2.85", "H -3.01 2.20 1.63", "H -1.64 3.30 1.30", "H -2.33 1.32 4.44", "H -1.24 -0.01 4.02", "H -2.74 0.24 3.11", "H -2.39 1.49 -0.14", "H 2.26 -1.08 -1.61", "Al -1.57 2.19 -2.33", "O -0.05 1.36 -2.71", "O 2.14 2.90 -3.15", "Al 1.06 -1.53 -3.67", "H 3.60 -2.77 -0.55", "O 3.53 0.84 -3.16", "H -0.47 4.30 -1.34", "H -0.33 -4.42 -0.78", "H 6.44 2.75 -0.81", "O -3.39 -1.40 -3.31", "O 1.25 0.11 -4.60", "O 3.71 -2.25 -1.35", "O 5.24 3.35 -3.23", "H 1.26 -3.37 -2.10", "O -1.97 -4.03 -3.24", "O -0.14 -5.12 -1.41", "Al 3.76 2.48 -3.75", "O -0.69 -1.15 -3.58", "Al -1.98 -2.29 -3.78", "O 0.82 -3.25 -2.95", "O 2.99 -1.88 -4.09", "O -1.24 3.96 -1.79"]}, "run_times": ["the ground state of a slab in VASP, in PBEsol and then r²SCAN and then HSE06, with its answer to a field (279 atoms): 8,052 s on 16 vCPUs (AMD EPYC).", "a core hole of a slab in VASP, in PBEsol and then r²SCAN and then HSE06, 9 runs (279 atoms): 4,349 to 7,900 s each on 16 vCPUs (AMD EPYC, Intel Xeon)."]}